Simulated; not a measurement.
{"formula": "C13H8Cu2N3O4", "space_group": "Cc", "property": "orbital make-up of the electronic states", "method": {"name": "r²SCAN+rVV10, with Löwdin's projections of the states", "program": "our DFT code", "known_error": "In our tests on 61 crystals, our DFT code and VASP agreed within 0.05 eV on a centre and 1 point on a share nine times in ten, but another choice of orbitals often changes a share by 10 to 60% of itself, and typically moves a centre by 0.1 eV, or by 0.3 for an early metal's d and 0.7 for a metal's p."}, "notes": ["Our DFT code projects the states on free atoms' orbitals, made orthogonal by Löwdin's method, and our own script averages over energy, so counts and shares are approximate.", "A shell's centre is the mean energy of the middle 80% of its filled states, over all its element's atoms, and its marks are the means around their 10% and 90% points. Its count includes its share of the bonds, so a formally empty shell has one too.", "Energies are from the valence-band top, and states are counted down to −12 eV. A shell may have gaps between its marks, so its centre is a mean and needn't be a level. Weight in a distant band can pull a mark far out, and the centre too.", "The shares of the highest filled and the lowest empty state are means over any states that are degenerate with them. Those within 0.3 eV can differ, since a flatter band nearby can outweigh that state.", "The rest of the states lies in shells that aren't named, such as most elements' outer s, or in no orbital, as between the atoms. Most metals' empty p shells aren't projected on, so their neighbours' counts and shares take in part of that weight.", "The remaining notes are on the crystal's structure and ground state.", "r²SCAN binds monovalent Cu in oxides too weakly against divalent Cu and the metal, by about 0.1 eV for each Cu atom in our test against measurement. So it makes Cu₂O unstable against CuO and Cu, though the real one is stable.", "Without a U, the gap in r²SCAN+rVV10 of a compound with moments on an open d shell can be several times too narrow.", "r²SCAN+rVV10 can choose the wrong magnetic order, or give one to a crystal that really has none."], "caution": "Some of these results are doubtful; see the notes after them.", "values": {"filled_shells": {"Cu 3d": {"electrons_per_atom": 9.4, "centre_eV": -1.78, "lower_mark_eV": -4.4, "upper_mark_eV": -0.6}, "C 2p": {"electrons_per_atom": 2.4, "centre_eV": -5.53, "lower_mark_eV": -9.0, "upper_mark_eV": -2.2}, "O 2p": {"electrons_per_atom": 4.7, "centre_eV": -4.19, "lower_mark_eV": -8.0, "upper_mark_eV": -1.5}, "N 2p": {"electrons_per_atom": 3.5, "centre_eV": -5.13, "lower_mark_eV": -8.8, "upper_mark_eV": -2.3}, "H 1s": {"electrons_per_atom": 0.7, "centre_eV": -6.61, "lower_mark_eV": -10.0, "upper_mark_eV": -4.2}}, "shares_within_0.3_eV_of_the_valence_band_top_percent": {"Cu 3d": 65, "O 2p": 11, "C 2p": 6, "N 2p": 4, "the rest": 14}, "shares_within_0.3_eV_of_the_conduction_band_bottom_percent": {"Cu 3d": 59, "O 2p": 14, "N 2p": 13, "C 2p": 4, "H 1s": 1, "the rest": 9}, "shares_of_the_highest_filled_state_percent": {"Cu 3d": 61, "O 2p": 12, "C 2p": 5, "N 2p": 5, "the rest": 17}, "shares_of_the_lowest_empty_state_percent": {"Cu 3d": 59, "O 2p": 14, "N 2p": 12, "C 2p": 4, "H 1s": 1, "the rest": 9}}, "structure": {"cell": {"a": 4.783, "b": 25.173, "c": 10.656, "beta": 95.97}, "sites": [["Cu", "4a", 0, 0.1131, 0], ["Cu", "4a", 0.0248, 0.131, 0.535], ["C", "4a", 0.046, 0.1895, 0.2112], ["C", "4a", 0.1079, 0.4353, 0.3077], ["C", "4a", 0.1103, 0.4763, 0.7248], ["C", "4a", 0.1331, 0.236, 0.2731], ["C", "4a", 0.1423, 0.3716, 0.0112], ["C", "4a", 0.3355, 0.2675, 0.225], ["C", "4a", 0.351, 0.2034, 0.0601], ["C", "4a", 0.3547, 0.4671, 0.8041], ["C", "4a", 0.4343, 0.3188, 0.2868], ["C", "4a", 0.4485, 0.2501, 0.1169], ["C", "4a", 0.4621, 0.4929, 0.3837], ["C", "4a", 0.4847, 0.026, 0.7279], ["C", "4a", 0.4878, 0.067, 0.1388], ["O", "4a", 0.1093, 0.1536, 0.7368], ["O", "4a", 0.1387, 0.3951, 0.6139], ["O", "4a", 0.2301, 0.0606, 0.0981], ["O", "4a", 0.3297, 0.33, 0.3887], ["N", "4a", 0.1516, 0.174, 0.106], ["N", "4a", 0.3432, 0.4446, 0.3847], ["N", "4a", 0.3976, 0.1276, 0.507], ["H", "4a", 0.016, 0.3961, 0.3109], ["H", "4a", 0.0405, 0.2477, 0.3571], ["H", "4a", 0.1146, 0.2276, 0.579], ["H", "4a", 0.1486, 0.0012, 0.9486], ["H", "4a", 0.2931, 0.035, 0.6684], ["H", "4a", 0.437, 0.1881, 0.9773], ["H", "4a", 0.3853, 0.3357, 0.744], ["H", "4a", 0.4602, 0.4291, 0.8044]], "relaxed_in": "r²SCAN+rVV10", "starting_structure": "a measured one from the Crystallography Open Database"}, "ground_state": {"method": "r²SCAN+rVV10", "program": "our DFT code", "energy_above_hull_meV_per_atom": 252, "magnetic_order": "antiferromagnetic", "kind_of_order_is_decided_in_this_method": false}, "notes_on_the_results": {"notes": ["What a shell has below the lowest energy that is counted, as in the 2s bands of N, O and F, is left out, so its count can be short. That limit may run through a band here, so the marks and centres of H 1s may depend on it.", "The remaining notes are on the crystal's structure and ground state.", "The magnetic order is undecided, since the lowest states are too close to rank with confidence."]}, "run_times": {"this_property": ["Our DFT code, r²SCAN+rVV10 single point with density of states (60 atoms, 108 k-points, 864-point k-mesh for the density of states, spin-polarised): 34 min on 16 vCPUs (AMD EPYC)."]}}